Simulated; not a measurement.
{"material": "amorphous SiO₂/largely crystalline HfO₂ with an oxide layer of 75% Sn and 25% Mg", "family": "dipole layers between amorphous silica and largely crystalline hafnia", "design": {"dopant": "Sn", "codopant": "Mg", "share": 25}, "added_cations_1e14_per_cm2": {"Mg": 1.81, "Sn": 5.44}, "method": "Learned potentials made this structure. NEP89 quenched the two films, and PET-MAD relaxed them, and then, with every mass set to 25 u, melted the middle of the stack at 5000 K, held it at 3200 K for 4.5 ps, cooled it to 1400 K in 9 ps and then to 100 K, and relaxed it. r²SCAN at 500 eV (PAW, Γ point, dipole correction) then relaxed it for up to 12 steps, towards 0.12 eV/Å. Atoms tagged 0 stayed where the potentials put them, and those tagged 2 moved as one body. The undoped stacks' and crystalline oxides' values were calculated beforehand in the DFT code, with the same PAW files. A threshold shift is the vacuum step of a blank, which is the same stack with a layer of HfO₂, less this stack's.", "check_against_measurements": "This method missed its check: for six elements, differences between mean shifts were 0.32 V off, where 0.25 was allowed and predicting no change gives 0.44. That supports a large change's direction, and not its size. The other quantities are unchecked. No measured shift was compared for Sn.", "limits": "There is no silicon channel, gate metal or fixed charge, and the layer was put at the interface by hand. The potentials have no explicit long-range electrostatics. PET-MAD's energies favour large dipoles more than r²SCAN's do, so it probably exaggerates differences between layers. The slab's free faces can set its gap. The melt's height is fixed by an assumed volume for each oxide, which the added thickness mostly repeats.", "note": "This is one small glass. Its step scatters from glass to glass by 0.6 to 1.2 V, depending on the layer, so only the mean of many is a prediction. A state's shares are as the DFT code divides it among the atoms, and another division would give other shares.", "zero_of_the_shifts": "The blank only adds HfO₂ to HfO₂, which should shift nothing, yet its vacuum step lies 0.26 ± 0.05 V from that of the stack with no layer, for an unknown cause. So the zero of these shifts is unsure by about that much, and those from the blank were mostly more negative than the measured ones. This layer's mean shift is negative from the blank and positive from the stack with no layer, so the calculation doesn't show which way it moves a threshold.", "threshold_shift_of_all_cells_V": {"mean": -0.098, "standard_error": 0.077, "cells": 116, "mean_from_the_stack_with_no_layer": 0.179}, "r2SCAN": {"vacuum_step_hafnia_less_silica_eV": -1.647, "slab_gap_eV": 2.814, "highest_filled_state_shares": {"O": 0.95, "Si": 0.04, "Hf": 0.0, "Sn": 0.0, "Mg": 0.02}, "lowest_empty_state_shares": {"O": 0.57, "Si": 0.05, "Hf": 0.02, "Sn": 0.35, "Mg": 0.02}, "threshold_shift_V": 0.127, "largest_force_left_eV_per_angstrom": 0.072, "dopants": {"Mg": {"effective_coordination_number": 3.56, "oxygen_bond_angstrom": 2.007, "share_of_its_oxygens_on_Si": 0.62, "share_of_its_oxygens_on_Hf": 0.12}, "Sn": {"effective_coordination_number": 4.88, "oxygen_bond_angstrom": 2.03, "share_of_its_oxygens_on_Si": 0.44, "share_of_its_oxygens_on_Hf": 0.48}}, "Si_O_Si_bridges": 41, "oxygens_on_one_Si": 14, "O_O_bonds": 0}, "structure_from_the_learned_potentials": {"cell_angstrom": [10.5, 10.5, 29.0], "elements": "O Si O Si O O O Si O O Si Si O O Si Si O Si O Si O O O O O O Si O O Si Si O Si O O O O O O O O O Si O Si Si Si Si O O O O O O O O Si Si O O O O Si Si O O Si O O O O Si O O Hf O Hf O O O O O O O Hf Hf O Hf O O O O O O O O O O O Hf O Hf O O O Hf Hf O Hf O Hf O O O O Hf O O O O O Hf Hf Hf O Hf O Hf O O O O O Hf Hf O Hf Hf Hf O Hf O Hf O O Sn O O O O Sn O O O Mg O O Mg O O Sn Sn Sn Sn O O", "tags": "1001101011100111000101100011100111001000000110010111100010001011001111101211211111111112221221112222222121112221222121212221111122212112222111221111111111111111111111", "positions_angstrom": [[6.664, 2.064, 12.333], [8.084, 5.656, 6.659], [2.458, 1.23, 7.855], [4.114, 10.299, 12.946], [3.991, 5.956, 9.933], [4.621, 7.228, 5.564], [2.414, 2.941, 9.925], [8.967, 0.831, 7.244], [3.909, 6.839, 12.322], [1.791, 7.183, 10.781], [2.692, 3.248, 11.477], [7.81, 8.662, 6.861], [7.625, 8.585, 8.494], [5.613, 8.019, 10.566], [2.991, 6.176, 11.184], [6.468, 9.065, 9.596], [8.011, 5.58, 8.288], [2.859, 3.557, 5.826], [8.404, 7.239, 6.332], [5.346, 7.622, 12.157], [5.014, 1.647, 7.302], [8.319, 8.599, 12.894], [8.34, 6.416, 14.648], [6.356, 9.006, 6.229], [0.539, 3.223, 8.024], [4.599, 8.04, 8.028], [5.396, 1.958, 11.359], [9.342, 4.716, 10.653], [5.086, 8.977, 13.03], [5.016, 5.669, 5.978], [3.93, 6.607, 8.454], [7.434, 9.697, 10.734], [1.215, 7.389, 9.254], [2.274, 4.813, 11.688], [9.648, 1.973, 6.295], [4.716, 5.544, 7.556], [0.946, 0.768, 10.629], [10.43, 6.488, 9.012], [6.643, 5.344, 5.894], [5.637, 10.237, 8.817], [2.336, 6.854, 8.212], [2.965, 3.714, 7.438], [6.07, 1.26, 8.449], [7.633, 4.165, 13.514], [1.687, 3.708, 14.885], [10.417, 3.417, 6.505], [4.815, 8.59, 6.498], [8.536, 8.643, 11.315], [9.85, 0.458, 8.538], [9.918, 9.436, 11.007], [9.321, 2.154, 12.816], [1.618, 2.5, 12.473], [8.478, 7.193, 10.584], [3.967, 4.629, 5.231], [7.546, 1.38, 7.802], [0.984, 8.976, 9.103], [7.813, 2.504, 13.39], [3.644, 0.997, 6.713], [3.87, 9.921, 6.283], [9.304, 4.615, 6.274], [4.275, 3.09, 11.738], [1.226, 3.705, 5.523], [9.018, 5.909, 9.649], [7.025, 5.64, 13.979], [8.76, 9.914, 6.456], [3.258, 1.998, 5.467], [0.145, 10.195, 9.728], [7.578, 1.68, 14.785], [5.876, 2.12, 9.812], [6.46, 6.584, 12.742], [4.233, 0.823, 14.188], [2.073, 2.758, 8.39], [2.692, 0.432, 17.713], [3.266, 9.303, 21.947], [8.488, 4.055, 18.275], [8.451, 2.677, 20.068], [1.514, 8.189, 22.232], [1.552, 7.947, 20.099], [5.799, 5.551, 15.023], [3.305, 8.278, 18.161], [3.072, 4.38, 14.434], [1.575, 0.166, 19.994], [4.88, 2.612, 16.438], [1.647, 5.509, 19.525], [3.18, 1.464, 19.608], [3.382, 6.679, 19.542], [8.505, 0.132, 19.884], [10.265, 0.276, 23.335], [8.513, 4.373, 23.761], [5.012, 4.373, 23.769], [4.946, 5.401, 19.882], [8.516, 1.567, 23.71], [1.517, 9.627, 23.759], [5.033, 7.955, 20.07], [2.518, 9.872, 12.877], [1.463, 2.688, 20.115], [10.264, 9.303, 21.946], [8.513, 9.625, 23.761], [5.014, 6.816, 23.712], [3.266, 5.523, 23.337], [10.261, 1.526, 21.751], [3.266, 0.272, 23.338], [1.511, 6.817, 23.704], [10.232, 2.777, 18.217], [1.51, 1.569, 23.708], [10.23, 1.329, 19.658], [10.255, 6.637, 19.597], [1.389, 4.539, 16.326], [6.765, 0.274, 23.338], [3.267, 4.053, 21.946], [8.513, 2.938, 22.235], [7.032, 0.122, 17.901], [6.76, 4.054, 21.948], [3.266, 1.526, 21.755], [5.015, 9.624, 23.765], [5.135, 9.239, 18.216], [6.759, 6.777, 21.756], [0.336, 4.286, 14.115], [6.762, 9.305, 21.945], [8.558, 7.941, 20.019], [10.264, 6.775, 21.751], [8.513, 8.188, 22.235], [6.763, 5.522, 23.339], [1.479, 9.323, 18.525], [0.226, 9.757, 13.976], [3.914, 5.811, 15.55], [6.753, 8.031, 18.17], [8.63, 9.231, 18.248], [1.517, 4.375, 23.761], [3.266, 6.776, 21.754], [5.018, 1.567, 23.714], [8.553, 5.44, 19.837], [8.516, 6.814, 23.705], [5.063, 3.988, 18.348], [6.774, 6.568, 19.628], [10.265, 4.051, 21.946], [5.014, 8.186, 22.236], [1.516, 2.937, 22.234], [10.265, 5.523, 23.334], [10.133, 5.424, 17.894], [6.852, 1.315, 19.664], [5.047, 2.689, 20.017], [5.013, 2.936, 22.238], [6.763, 1.528, 21.754], [10.315, 10.499, 18.111], [9.202, 8.433, 14.607], [6.864, 2.62, 18.018], [3.869, 5.558, 17.579], [3.122, 3.043, 18.261], [6.721, 5.167, 18.117], [3.458, 1.238, 15.995], [10.385, 8.03, 18.137], [4.944, 0.223, 19.53], [4.996, 10.396, 16.487], [10.164, 3.874, 12.199], [1.808, 2.122, 15.267], [8.655, 4.111, 16.28], [1.793, 8.363, 14.162], [3.191, 7.49, 15.121], [8.493, 9.171, 16.222], [6.489, 1.348, 16.349], [1.328, 3.978, 18.304], [0.759, 0.615, 12.601], [9.961, 5.428, 15.669], [0.265, 7.214, 15.031], [4.598, 0.555, 11.582]]}, "structure_after_r2SCAN": {"cell_angstrom": [10.5, 10.5, 29.0], "elements": "O Si O Si O O O Si O O Si Si O O Si Si O Si O Si O O O O O O Si O O Si Si O Si O O O O O O O O O Si O Si Si Si Si O O O O O O O O Si Si O O O O Si Si O O Si O O O O Si O O Hf O Hf O O O O O O O Hf Hf O Hf O O O O O O O O O O O Hf O Hf O O O Hf Hf O Hf O Hf O O O O Hf O O O O O Hf Hf Hf O Hf O Hf O O O O O Hf Hf O Hf Hf Hf O Hf O Hf O O Sn O O O O Sn O O O Mg O O Mg O O Sn Sn Sn Sn O O", "tags": "1001101011100111000101100011100111001000000110010111100010001011001111101211211111111112221221112222222121112221222121212221111122212112222111221111111111111111111111", "positions_angstrom": [[6.795, 2.241, 12.222], [8.084, 5.656, 6.659], [2.458, 1.23, 7.855], [4.158, 10.436, 12.8], [4.024, 5.993, 9.938], [4.621, 7.228, 5.564], [2.487, 2.979, 9.9], [8.967, 0.831, 7.244], [3.946, 6.911, 12.31], [1.81, 7.234, 10.775], [2.805, 3.336, 11.426], [7.81, 8.662, 6.861], [7.625, 8.585, 8.494], [5.623, 8.07, 10.532], [3.023, 6.247, 11.176], [6.488, 9.094, 9.579], [8.011, 5.58, 8.288], [2.859, 3.557, 5.826], [8.404, 7.239, 6.332], [5.37, 7.726, 12.121], [5.014, 1.647, 7.302], [8.312, 8.772, 12.837], [8.444, 6.634, 14.555], [6.356, 9.006, 6.229], [0.539, 3.223, 8.024], [4.599, 8.04, 8.028], [5.5, 2.096, 11.292], [9.327, 4.786, 10.657], [5.1, 9.102, 12.95], [5.016, 5.669, 5.978], [3.93, 6.607, 8.454], [7.454, 9.776, 10.68], [1.214, 7.395, 9.247], [2.284, 4.876, 11.615], [9.648, 1.973, 6.295], [4.716, 5.544, 7.556], [1.004, 0.851, 10.524], [10.43, 6.488, 9.012], [6.643, 5.344, 5.894], [5.637, 10.237, 8.817], [2.336, 6.854, 8.212], [2.965, 3.714, 7.438], [6.07, 1.26, 8.449], [7.744, 4.367, 13.415], [1.885, 3.976, 14.71], [10.417, 3.417, 6.505], [4.815, 8.59, 6.498], [8.565, 8.741, 11.265], [9.85, 0.458, 8.538], [9.951, 9.539, 10.998], [9.478, 2.348, 12.645], [1.747, 2.592, 12.429], [8.515, 7.278, 10.564], [3.967, 4.629, 5.231], [7.546, 1.38, 7.802], [0.984, 8.976, 9.103], [7.975, 2.728, 13.221], [3.644, 0.997, 6.713], [3.87, 9.921, 6.283], [9.304, 4.615, 6.274], [4.387, 3.233, 11.678], [1.226, 3.705, 5.523], [9.002, 5.957, 9.637], [7.136, 5.828, 13.915], [8.76, 9.914, 6.456], [3.258, 1.998, 5.467], [0.188, 10.233, 9.697], [7.824, 1.891, 14.613], [5.934, 2.215, 9.74], [6.521, 6.73, 12.677], [4.246, 1.019, 13.984], [2.073, 2.758, 8.39], [2.988, 0.858, 17.523], [3.557, 9.799, 21.697], [8.754, 4.473, 18.091], [8.723, 3.149, 19.816], [1.805, 8.684, 21.982], [1.837, 8.414, 19.854], [5.908, 5.767, 14.962], [3.587, 8.725, 17.921], [3.264, 4.577, 14.165], [1.849, 0.634, 19.766], [5.118, 3.005, 16.148], [1.908, 5.975, 19.265], [3.47, 1.912, 19.378], [3.655, 7.144, 19.298], [8.793, 0.605, 19.67], [10.556, 0.771, 23.085], [8.804, 4.869, 23.511], [5.303, 4.868, 23.519], [5.233, 5.873, 19.65], [8.807, 2.063, 23.46], [1.808, 10.123, 23.509], [5.309, 8.426, 19.829], [2.572, 10.02, 12.685], [1.763, 3.171, 19.871], [10.555, 9.799, 21.696], [8.804, 10.121, 23.511], [5.305, 7.312, 23.462], [3.557, 6.019, 23.087], [10.552, 2.022, 21.501], [3.557, 0.768, 23.088], [1.802, 7.313, 23.454], [10.543, 3.223, 18.003], [1.801, 2.064, 23.458], [10.524, 1.774, 19.422], [10.54, 7.089, 19.343], [1.721, 4.959, 16.094], [7.056, 0.769, 23.088], [3.558, 4.549, 21.696], [8.804, 3.433, 21.985], [7.317, 0.558, 17.699], [7.051, 4.55, 21.698], [3.557, 2.022, 21.505], [5.306, 10.12, 23.515], [5.416, 9.676, 17.998], [7.05, 7.273, 21.506], [0.508, 4.508, 13.968], [7.053, 9.8, 21.695], [8.851, 8.41, 19.774], [10.555, 7.271, 21.501], [8.804, 8.684, 21.985], [7.054, 6.018, 23.089], [1.762, 9.779, 18.291], [0.307, 9.983, 13.876], [3.977, 6.047, 15.361], [7.025, 8.47, 17.954], [8.918, 9.679, 18.038], [1.808, 4.871, 23.511], [3.557, 7.272, 21.504], [5.309, 2.063, 23.464], [8.854, 5.906, 19.619], [8.807, 7.31, 23.455], [5.342, 4.46, 18.137], [7.063, 7.026, 19.397], [10.556, 4.547, 21.696], [5.305, 8.682, 21.986], [1.807, 3.433, 21.984], [10.556, 6.019, 23.084], [10.368, 5.848, 17.624], [7.126, 1.763, 19.444], [5.336, 3.168, 19.789], [5.304, 3.432, 21.988], [7.054, 2.024, 21.504], [10.593, 10.944, 17.881], [9.301, 8.66, 14.472], [7.092, 3.06, 17.792], [4.085, 5.978, 17.401], [3.421, 3.474, 18.023], [7.019, 5.613, 17.907], [3.704, 1.607, 15.782], [10.681, 8.471, 17.884], [5.232, 0.693, 19.294], [5.279, 10.806, 16.268], [10.381, 4.04, 12.067], [1.978, 2.442, 15.223], [8.902, 4.35, 16.099], [1.891, 8.581, 13.971], [3.273, 7.734, 14.97], [8.693, 9.517, 16.05], [6.73, 1.771, 16.176], [1.635, 4.414, 18.078], [0.795, 0.794, 12.482], [10.148, 5.696, 15.46], [0.387, 7.451, 14.772], [4.718, 0.683, 11.47]]}, "run_times": ["melt and quench of 2 cells with the learned potential PET-MAD, 64 runs (166 atoms): 2,126 to 6,181 s each on 4 vCPUs (AMD EPYC, Intel Xeon).", "r²SCAN relaxation, 127 runs (166 atoms): 137 to 1,280 s each on 16 vCPUs (AMD EPYC, Intel Xeon).", "HSE06 single point, 4 runs (166 atoms): 487 to 764 s each on 16 vCPUs (AMD EPYC, Intel Xeon)."]}